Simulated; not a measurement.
{"formula": "Ba2NiGe3", "space_group": "Fmmm", "property": "relaxed structure and formation energy", "method": {"name": "r²SCAN", "program": "dft", "known_error": "On alloys and other crystals with few anions or none in our tests, it missed measured formation enthalpies by 0.05 eV per atom and volumes by 1.5% on average. Its competing phases and elements may have used any of our builds. Put on one zero, their energies agreed within 0.13 meV per atom in nine of ten, but about one magnetic run in fifty ended in another state."}, "notes": ["A learned potential took the relaxation's first steps, and DFT finished it. No distortion of lower symmetry was looked for, except any that an order of spins or orbitals brings, so the crystal may be unstable against one.", "The hull is built from a list of measured and predicted phases of these elements, in the same method. Most of those were relaxed by a learned potential and then loosely by DFT, which in a few left the potential's cell as it was.", "In our tests the cohesive energies of 22 transition metals missed by 0.4 eV per atom on average, and a compound carries its elements' errors in proportion.", "The states at the Fermi level are averaged over about 0.1 eV.", "A label such as Ba1 counts that element's sites, in the structure's order.", "The formation energy is relative to bcc Ba, ferromagnetic fcc Ni and diamond Ge.", "Our list of phases has no other structure of this formula, so none was compared."], "structure": {"cell": {"a": 8.497, "b": 10.051, "c": 14.756}, "sites": [["Ba", "8f", 0.25, 0.25, 0.25], ["Ba", "8h", 0, 0.2549, 0], ["Ni", "8i", 0, 0, 0.1675], ["Ge", "8i", 0, 0, 0.3264], ["Ge", "16n", 0.2373, 0, 0.0867]], "relaxed_in": "r²SCAN", "before_relaxation": {"source": "a guess, made by putting other elements into a known structure and scaling its cell", "space_group": "Fmmm", "cell": {"a": 8.704, "b": 9.816, "c": 15.089}, "sites": [["Ba", "8f", 0.25, 0.25, 0.25], ["Ba", "8h", 0, 0.2482, 0], ["Ni", "8i", 0, 0, 0.1671], ["Ge", "8i", 0, 0, 0.3326], ["Ge", "16n", 0.2488, 0, 0.0835]]}}, "values": {"formation_energy_eV_per_atom": -0.581, "energy_above_hull_meV_per_atom": 38, "cohesive_energy_eV_per_atom": 3.97, "band_gap_eV": 0.0, "states_at_fermi_level_per_eV_per_atom": 0.7, "unenhanced_sommerfeld_coefficient_mJ_per_K2_per_mol_of_atoms": 1.65, "density_g_per_cm3": 5.81, "volume_Å3_per_atom": 26.26, "magnetic_order": "none", "dimensions_of_bonding": 3, "is_polar": false, "nearest_neighbours_Å": {"Ni–Ge": 2.34, "Ba–Ge": 3.48}, "neighbours": {"Ba1": "8 Ge at 3.48 Å, 4 Ni at 3.51 Å and 6 Ba (2 at 4.25 and 4 at 4.26 Å)", "Ba2": "10 Ge (4 at 3.50, 2 at 3.55 and 4 at 3.56 Å), 2 Ni at 3.56 Å and 6 Ba (2 at 4.25 and 4 at 4.26 Å)", "Ni": "3 Ge at 2.34 Å and 6 Ba (4 at 3.51 and 2 at 3.56 Å)", "Ge1": "1 Ni at 2.34 Å, 2 Ge at 2.57 Å and 6 Ba (4 at 3.48 and 2 at 3.55 Å)", "Ge2": "1 Ni at 2.34 Å, 2 Ge at 2.56 and 2.57 Å and 6 Ba (2 at 3.48, 2 at 3.50 and 2 at 3.56 Å)"}, "lowest_mixture_of_other_formulas": [{"formula": "Ba3Ge4", "space_group": "P4_2/mnm", "share_of_atoms": 0.583, "formation_energy_eV_per_atom": -0.687, "structure_is_from": "the Materials Project"}, {"formula": "BaNi2Ge2", "space_group": "Cmcm", "share_of_atoms": 0.417, "formation_energy_eV_per_atom": -0.522, "structure_is_by_analogy": true}], "energy_above_that_mixture_meV_per_atom": 38}, "notes_on_the_results": {"notes": ["The Ba₃Ge₄ in the mixture lies 2 meV per atom below a measured form, which is in space group Cmmm (COD 1537183).", "No lower state came from starting with parallel or opposed spins."]}, "run_times": {"relaxation_and_ground_state": ["The learned potential PET-OMat, first guess at the structure, which DFT may not use (12 atoms): 12 s on 4 vCPUs (AMD EPYC).", "r²SCAN single point, 3 runs (12 atoms): from 17 s (128 k-points, light settings) to 30 s (32 k-points, spin-polarised) on 4 vCPUs (Intel Xeon), summing to 71 s.", "r²SCAN single point, 9 runs: from 6 s (12 atoms, 128 k-points, spin-polarised, light settings) to 22 s (24 atoms, 64 k-points, spin-polarised, light settings) on 16 vCPUs (AMD EPYC), summing to 2.0 min.", "r²SCAN relaxation (12 atoms, 147 k-points, 5 steps): 12 s on 16 vCPUs (AMD EPYC).", "r²SCAN single point with band energies (12 atoms, 144 k-points, bands at 137 k-points): 13 s on 16 vCPUs (AMD EPYC).", "Together these used 44 vCPU-minutes."]}}